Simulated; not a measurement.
{"formula": "ZrI2", "space_group": "P2_1/m", "property": "point defect", "of": {"defect": "F on I's site", "site": ["I", "2e", 0.1032, 0.25, 0.1092]}, "method": {"name": "r²SCAN+rVV10 supercell at one k-point, searched from several starting structures in PBEsol, corrected for its size, and set against HSE06's band edges", "program": "VASP 6.6.1, with our DFT code for the band edges and the permittivity, and pydefect 0.10.1 for the correction"}, "notes": ["F₂ and I₂ are taken as no richer than at 1000 K and 1 bar, and all else is at 0 K.", "An electron that might trap itself beside it wasn't sought. Only the nearest neighbours are listed, so longer bonds may be left out."], "caution": "The crystal's structure or ground state is in some doubt; see the notes after the results.", "values": {"host_band_gap_eV": 0.65, "stable_charges": [0], "transition_levels": [], "formation_energy_with_fermi_level_at_valence_band_top_eV": {"0": 0.88}, "formation_energy_with_fermi_level_in_mid_gap_eV": 0.88, "growth_for_these_energies": {"favours_the_defect": "most", "chemical_potentials_from_elements_at_0_K_eV": {"F": -5.11, "I": -1.57}, "in_equilibrium_with": ["elemental Zr", "solid ZrF₄ from the Materials Project"]}}, "structure": {"cell": {"a": 6.863, "b": 3.75, "c": 15.07, "beta": 95.69}, "sites": [["Zr", "2e", 0.1866, 0.25, 0.497], ["Zr", "2e", 0.6877, 0.25, 0.0034], ["I", "2e", 0.1032, 0.25, 0.1092], ["I", "2e", 0.3877, 0.25, 0.8533], ["I", "2e", 0.5547, 0.25, 0.3908], ["I", "2e", 0.9494, 0.25, 0.6466]], "relaxed_in": "r²SCAN+rVV10", "starting_structure": "a measured one from the Crystallography Open Database"}, "ground_state": {"method": "r²SCAN+rVV10", "program": "our DFT code", "energy_above_hull_meV_per_atom": 0, "magnetic_order": "none"}, "notes_on_the_results": {"notes": ["Charges from +2 to −2 were calculated, in a supercell of 48 atoms whose images lie 10.2 Å apart. There, at one mean-value k-point, away from Γ, VASP relaxed 17 defect structures with PBEsol, and then, with r²SCAN+rVV10, the best at each charge that the defect held. A relaxation stops, often at its first step in the second functional, once it is predicted to gain under 4 meV more in the first or 8 meV in the second, and that gain is counted. One that runs out of steps may have up to 50 meV left. The size correction (after Kumagai and Oba) uses a static permittivity taken as 5 to 25 by axis. In our DFT code's perturbation theory with r²SCAN a polar vibration is too near zero in frequency to fix the permittivity, and that vibration is taken as real and very soft. That functional gives this crystal a direct gap of only 0.40 eV, so the permittivity is a rough one, from a coarse k-mesh that avoids the points of high symmetry. Of three sites it is on the one that is lowest at a charge of 0, by 0.27 and 0.28 eV in PBEsol. Its other charges were started only there, and on another site its levels may differ. Of the four sites that I has, only three were calculated.", "Aligned by the mean electrostatic potential, HSE06's valence-band top lies 0.23 eV below r²SCAN+rVV10's, and its conduction-band bottom 0.14 eV above r²SCAN+rVV10's, whose gap is 0.28 eV with the supercell's settings. These values leave out spin–orbit coupling, which hardly changes the ground state's gap. Unless it is said below, a deep level stays put while those edges move, so its depth changes by that edge's shift.", "The defect is neutral at every Fermi level, with no level in the gap.", "At a charge of 0, it has 2 Zr at 2.21 Å, where I had 3 Zr at 2.99 to 3.13 Å (of which 1 Zr is now 3.34 Å away), and lies 1.0 Å off the site.", "The remaining notes are on the crystal's structure and ground state.", "In r²SCAN+rVV10, a gap as narrow as this crystal's is often half the real one, or less."], "on_the_method": {"known_error": "This sort of defect wasn't checked systematically, but donors' levels deeper than 0.1 eV were 0.4 eV from measured ones on average, and anion vacancies' 0.6 eV; formation energies were 0.5 eV off for Schottky and Frenkel pairs, nearly all in halides, and a like calculation of neutral oxygen vacancies was 0.8 eV off."}}, "run_times": {"this_property": ["Our DFT code, r²SCAN single point, 2 runs (12 atoms): 16 s (24 k-points) and 30 s (100 k-points) on 4 vCPUs (AMD EPYC).", "Our DFT code, r²SCAN single point with band energies (12 atoms, 60 k-points, bands at 126 k-points): 21 s on 16 vCPUs (AMD EPYC).", "Our DFT code, r²SCAN single point with band energies, 2 runs (12 atoms, 60 k-points): 29 s (bands at 24 k-points) and 29 s (bands at 15 k-points) on 4 vCPUs (AMD EPYC).", "Our DFT code, HSE06 single point with band energies, 3 runs (12 atoms, 40 k-points): from 3.2 min (bands at 9 k-points) to 3.4 min (bands at 8 k-points) on 32 vCPUs (AMD EPYC), summing to 9.8 min.", "Our DFT code, r²SCAN single point with band energies (12 atoms, 70 k-points, bands at 4 k-points): 17 s on 4 vCPUs (AMD EPYC).", "Our DFT code, r²SCAN DFPT permittivity and Born charges with their ground state (12 atoms, 24 k-points): 4.2 min on 16 vCPUs (AMD EPYC).", "Our DFT code, r²SCAN DFPT Γ-point phonons with their ground state (12 atoms, 24 k-points): 13 min on 16 vCPUs (AMD EPYC).", "pydefect, finite-size charge corrections, 13 runs: 2 to 3 s each on 4 vCPUs (Intel Xeon), summing to 31 s.", "Its runs, timed or not, include those on the perfect crystal, and any on an element, but not those behind its hull of competing phases."]}}